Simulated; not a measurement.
{"material": "NbH₂ on Si(001)", "family": "metallic compounds on silicon and germanium", "design": {"semiconductor": "Si", "face": "(001)", "contact": "NbH2"}, "name": "NbH₂ on Si(001)", "semiconductor": "Si", "semiconductor_face": "(001)", "contact": "NbH2", "contact_structure": "relaxed from COD 9009022", "contact_space_group": "Fm-3m", "spin": "none, so any magnetic order is left out", "terminating_element": null, "segregated_element": null, "method": "Periodic cells of alternating semiconductor and contact, each with two interfaces and its own orientation of the contact, which takes the strain. The learned potential PET-MAD chose each cell's endings and arrangement. Our DFT code then relaxed all but the semiconductor's middle in r²SCAN (PAW, 480 eV). A barrier joins r²SCAN's Fermi level to the bulk's HSE06 band edges through the electrostatic potential in that middle, with spin–orbit coupling in the valence edge. It and the interface energy are means of the cell's two interfaces. The interface energy is against the bulk semiconductor and the strained contact, whose strain energy is the learned potential's, at the chemical potentials given, which are in the middle of any range that is left free, and against the pure element for any added atoms. That with no reservoir has each cell at the potentials that favour it least, of those that the two crystals allow. A relaxation has settled once its forces are under 0.12 eV/Å and the next step promises under 0.03 eV, or once they are under 0.35 eV/Å and two steps have gained under 0.03 eV.", "check_against_measurements": {"summary": "This method failed its comparison with measurements on such contacts. Against published barriers of 12 compound contacts on Si and Ge, half of them sputtered nitrides and most with one reading, it was 0.30 eV off (root mean square). The difference between two contacts was 0.36 eV off, which is worse than the 0.26 eV of predicting none, and had the right sign in only 7 of 18 pairs that differ by 0.2 eV or more. Three of the nitrides, including the worst miss, had an amorphous layer at the interface, which the calculation lacks, but it fails without them too. SiGe and interface energies are unchecked. So these values are this method's, and aren't known to be a real contact's.", "properties": {}}, "notes": ["every interface is clean and at 0 K; the search lets the outer 3 to 4 Å of each crystal mix, which for a reactive metal can take up most or all of the contact, as that may be only 11 Å thick", "the search is short and can miss the lowest arrangement, and the barriers have no image lowering or band bending", "the k-mesh is shifted to leave out the zone's centre, so states at a band's very edge aren't sampled; a negative barrier means that the Fermi level lies in the band, and its size is rough", "VASP supplied the band edges' small steps from the k-mesh to the true extrema, and the spin–orbit shift"], "electron_barrier_eV": 0.37, "hole_barrier_eV": 0.75, "hse06_band_gap_eV": 1.12, "interface_energy_J_per_m2": 1.01, "interface_energy_with_no_reservoir_J_per_m2": 1.23, "values_are": "means over the cells", "cells_without_a_result": 0, "barrier_standard_error_eV": 0.1, "barrier_standard_error_is": "from the 0.14 eV by which such a contact's cells usually scatter", "chemical_potentials_against_the_elements_eV": {"Si": 0.0, "Nb": -0.41, "H": -0.2}, "cells": [{"contact_face": "(111)", "contact_strains_percent": [1.5, -2.3], "area_angstrom2": 44.4, "formula": "H47Nb27Si54", "electron_barrier_eV": 0.41, "hole_barrier_eV": 0.71, "interface_energy_J_per_m2": 0.92, "k_mesh": [6, 4, 1], "largest_force_eV_per_angstrom": 0.103, "relaxation_settled": true, "thickest_mixed_layer_angstrom": 0.4, "contact_atoms": 74, "contact_atoms_over_3.6_angstrom_from_the_semiconductors": 46, "structure_from_the_learned_potential": {"lattice_angstrom": [[3.846, 3.846, 0.0], [-7.693, 3.846, 0.0], [3.179, -1.136, 37.882]], "species": ["Nb", "Nb", "Nb", "Nb", "Nb", "H", "H", "H", "H", "H", "H", "H", "H", "H", "H", "Nb", "Nb", "Nb", "Nb", "Nb", "H", "H", "H", "Si", "Si", "Nb", "Nb", "Si", "Si", "Si", "Si", "Si", "Si", "Si", "Si", "Si", "Si", "Si", "Si", "Si", "Si", "Si", "Si", "Si", "Si", "Si", "Si", "Si", "Si", "Si", "Si", "Si", "Si", "Si", "Si", "Si", "Si", "Si", "Si", "Si", "Si", "Si", "Si", "Si", "Si", "Si", "Si", "Si", "Si", "Si", "Si", "Si", "Si", "Si", "Si", "Si", "Si", "Si", "H", "Si", "H", "H", "H", "Nb", "Nb", "Nb", "Nb", "Nb", "H", "H", "H", "H", "H", "H", "H", "H", "H", "H", "Nb", "Nb", "Nb", "Nb", "Nb", "H", "H", "H", "H", "H", "H", "H", "H", "H", "H", "Nb", "Nb", "Nb", "Nb", "Nb", "H", "H", "H", "H", "H", "H", "H", "H", "H", "H"], "cartesian_positions_angstrom": [[-0.782, 3.25, -16.586], [-3.878, 2.455, -16.58], [-3.116, 5.574, -16.544], [-6.146, 4.811, -16.53], [2.307, 4.001, -16.503], [-2.566, 3.766, -15.99], [-0.246, 1.489, -15.929], [-5.634, 3.01, -15.929], [0.52, 4.538, -15.897], [-4.854, 6.1, -15.779], [-0.827, 3.236, -14.638], [-3.92, 2.44, -14.632], [-3.113, 5.638, -14.581], [-6.09, 4.947, -14.562], [2.285, 3.94, -14.539], [-2.651, 3.807, -14.028], [-0.243, 1.452, -13.965], [-5.663, 3.171, -13.934], [0.47, 4.481, -13.882], [-4.752, 6.102, -13.622], [-2.066, 2.01, -13.537], [-1.359, 5.153, -13.403], [1.057, 2.742, -13.233], [-4.165, 3.857, -11.867], [-7.296, 3.938, -11.85], [-2.097, 2.104, -11.641], [-2.007, 5.525, -11.552], [0.022, 3.871, -11.371], [-4.498, 5.93, -10.844], [0.08, 1.824, -10.197], [-0.038, 5.696, -9.838], [-2.144, 5.756, -8.902], [-5.744, 5.787, -8.848], [-1.835, 1.955, -8.774], [-5.766, 3.824, -7.534], [-1.928, 3.897, -7.468], [1.937, 3.849, -7.472], [-3.861, 3.834, -6.127], [3.868, 3.854, -6.126], [0.003, 3.855, -6.117], [-3.846, 5.77, -4.76], [0.0, 1.923, -4.76], [0.0, 5.77, -4.76], [-1.923, 1.923, -3.4], [-1.923, 5.77, -3.4], [1.923, 1.923, -3.4], [-1.923, 3.846, -2.04], [-5.77, 3.846, -2.04], [1.923, 3.846, -2.04], [3.846, 3.846, -0.68], [0.0, 3.846, -0.68], [-3.846, 3.846, -0.68], [0.0, 1.923, 0.68], [0.0, 5.77, 0.68], [-3.846, 5.77, 0.68], [-1.923, 5.77, 2.04], [1.923, 1.923, 2.04], [-1.923, 1.923, 2.04], [-5.77, 3.846, 3.4], [1.923, 3.846, 3.4], [-1.923, 3.846, 3.4], [0.0, 3.846, 4.76], [-3.846, 3.846, 4.76], [0.0, 0.0, 4.76], [-0.011, 5.762, 6.117], [-3.845, 5.78, 6.138], [0.009, 1.918, 6.113], [-1.922, 1.906, 7.45], [1.913, 1.96, 7.497], [-1.918, 5.739, 7.507], [-5.74, 3.86, 8.807], [-1.939, 3.771, 8.852], [1.871, 3.897, 8.877], [-3.837, 7.646, 10.093], [-3.832, 3.786, 10.234], [-0.073, 3.896, 10.278], [0.242, 1.868, 11.416], [-3.546, 5.743, 11.475], [-5.814, 5.656, 11.511], [-0.847, 5.834, 11.529], [1.726, 3.701, 12.74], [-1.549, 2.824, 12.801], [-6.792, 4.311, 13.155], [-3.34, 3.424, 13.297], [-0.128, 4.113, 13.334], [-5.479, 5.733, 13.396], [-0.922, 1.128, 13.572], [-2.353, 6.37, 13.63], [-2.778, 1.662, 14.064], [-1.893, 4.542, 14.132], [-4.982, 3.987, 14.153], [-4.183, 6.999, 14.2], [0.452, 2.391, 14.183], [-3.166, 3.456, 15.338], [-0.083, 4.2, 15.362], [-5.439, 5.781, 15.44], [-0.852, 1.146, 15.527], [-2.368, 6.534, 15.587], [-2.658, 1.692, 16.022], [-1.84, 4.719, 16.067], [-4.892, 4.019, 16.089], [0.469, 2.463, 16.088], [-4.153, 7.072, 16.134], [-6.676, 4.538, 16.77], [-3.588, 5.3, 16.776], [-1.321, 2.951, 16.741], [1.756, 3.785, 16.74], [-4.408, 2.217, 16.748], [-2.573, 1.744, 18.017], [0.5, 2.503, 18.062], [-4.873, 4.049, 18.068], [-1.799, 4.823, 18.052], [-4.1, 7.127, 18.094], [-4.338, 2.278, 18.714], [-1.271, 3.048, 18.704], [-6.643, 4.588, 18.724], [-3.564, 5.353, 18.732], [1.802, 3.821, 18.694], [-0.732, 1.275, 19.346], [-5.343, 5.9, 19.349], [-3.035, 3.578, 19.383], [0.039, 4.352, 19.368], [-2.255, 6.667, 19.399], [-0.437, 6.213, 20.68], [-1.216, 3.104, 20.666], [-6.598, 4.629, 20.68], [-3.509, 5.43, 20.689], [1.832, 3.878, 20.65]]}, "structure_relaxed_in_r2scan": {"lattice_angstrom": [[3.846, 3.846, 0.0], [-7.693, 3.846, 0.0], [3.254, -1.121, 37.887]], "species": ["Nb", "Nb", "Nb", "Nb", "Nb", "H", "H", "H", "H", "H", "H", "H", "H", "H", "H", "Nb", "Nb", "Nb", "Nb", "Nb", "H", "H", "H", "Si", "Si", "Nb", "Nb", "Si", "Si", "Si", "Si", "Si", "Si", "Si", "Si", "Si", "Si", "Si", "Si", "Si", "Si", "Si", "Si", "Si", "Si", "Si", "Si", "Si", "Si", "Si", "Si", "Si", "Si", "Si", "Si", "Si", "Si", "Si", "Si", "Si", "Si", "Si", "Si", "Si", "Si", "Si", "Si", "Si", "Si", "Si", "Si", "Si", "Si", "Si", "Si", "Si", "Si", "Si", "H", "Si", "H", "H", "H", "Nb", "Nb", "Nb", "Nb", "Nb", "H", "H", "H", "H", "H", "H", "H", "H", "H", "H", "Nb", "Nb", "Nb", "Nb", "Nb", "H", "H", "H", "H", "H", "H", "H", "H", "H", "H", "Nb", "Nb", "Nb", "Nb", "Nb", "H", "H", "H", "H", "H", "H", "H", "H", "H", "H"], "cartesian_positions_angstrom": [[-1.018, 3.019, -16.591], [-4.108, 2.229, -16.551], [-3.353, 5.335, -16.537], [-6.39, 4.571, -16.549], [2.054, 3.772, -16.494], [-2.808, 3.54, -15.978], [-0.485, 1.242, -15.973], [-5.886, 2.779, -15.888], [0.266, 4.291, -15.882], [-5.112, 5.854, -15.778], [-1.07, 2.992, -14.659], [-4.159, 2.202, -14.59], [-3.379, 5.393, -14.554], [-6.373, 4.652, -14.537], [2.008, 3.662, -14.5], [-2.871, 3.541, -14.044], [-0.551, 1.183, -14.044], [-5.902, 2.888, -13.889], [0.188, 4.23, -13.863], [-5.026, 5.827, -13.605], [-2.338, 1.728, -13.454], [-1.606, 4.888, -13.371], [0.753, 2.451, -13.249], [-4.312, 3.587, -11.887], [-7.546, 3.762, -11.91], [-1.913, 2.126, -11.611], [-2.203, 5.306, -11.496], [0.102, 3.899, -11.285], [-4.654, 5.708, -10.85], [0.102, 1.731, -10.162], [-0.096, 5.891, -9.996], [-2.133, 5.746, -8.872], [-5.76, 5.765, -8.801], [-1.891, 1.98, -8.816], [-5.771, 3.804, -7.505], [-1.912, 3.884, -7.459], [1.928, 3.878, -7.494], [-3.853, 3.831, -6.121], [3.856, 3.857, -6.124], [0.012, 3.852, -6.111], [-3.846, 5.77, -4.76], [0.0, 1.923, -4.76], [0.0, 5.77, -4.76], [-1.923, 1.923, -3.4], [-1.923, 5.77, -3.4], [1.923, 1.923, -3.4], [-1.923, 3.846, -2.04], [-5.77, 3.846, -2.04], [1.923, 3.846, -2.04], [3.846, 3.846, -0.68], [0.0, 3.846, -0.68], [-3.846, 3.846, -0.68], [0.0, 1.923, 0.68], [0.0, 5.77, 0.68], [-3.846, 5.77, 0.68], [-1.923, 5.77, 2.04], [1.923, 1.923, 2.04], [-1.923, 1.923, 2.04], [-5.77, 3.846, 3.4], [1.923, 3.846, 3.4], [-1.923, 3.846, 3.4], [0.0, 3.846, 4.76], [-3.846, 3.846, 4.76], [0.0, 0.0, 4.76], [-0.012, 5.763, 6.116], [-3.848, 5.783, 6.139], [0.013, 1.918, 6.112], [-1.92, 1.914, 7.443], [1.912, 1.966, 7.505], [-1.919, 5.743, 7.507], [-5.737, 3.862, 8.807], [-1.936, 3.776, 8.85], [1.864, 3.914, 8.874], [-3.835, 7.658, 10.086], [-3.827, 3.784, 10.239], [-0.078, 3.93, 10.281], [0.245, 1.899, 11.42], [-3.612, 5.765, 11.475], [-5.786, 5.677, 11.493], [-0.819, 5.847, 11.576], [1.72, 3.672, 12.728], [-1.543, 2.782, 12.777], [-6.809, 4.278, 12.966], [-3.28, 3.372, 13.403], [-0.122, 4.078, 13.385], [-5.487, 5.7, 13.408], [-0.919, 1.063, 13.582], [-2.376, 6.386, 13.61], [-2.752, 1.599, 14.074], [-1.891, 4.575, 14.067], [-4.98, 3.939, 14.105], [-4.186, 6.942, 14.169], [0.429, 2.339, 14.158], [-3.199, 3.362, 15.345], [-0.107, 4.119, 15.348], [-5.468, 5.676, 15.411], [-0.869, 1.07, 15.499], [-2.414, 6.436, 15.519], [-2.672, 1.599, 16.056], [-1.878, 4.638, 16.03], [-4.939, 3.899, 16.078], [0.436, 2.358, 16.07], [-4.192, 6.975, 16.106], [-6.725, 4.431, 16.75], [-3.641, 5.188, 16.744], [-1.353, 2.875, 16.73], [1.714, 3.678, 16.745], [-4.445, 2.107, 16.729], [-2.658, 1.61, 18.027], [0.409, 2.378, 18.048], [-4.966, 3.903, 18.041], [-1.894, 4.688, 18.019], [-4.198, 6.996, 18.066], [-4.438, 2.13, 18.711], [-1.37, 2.912, 18.715], [-6.749, 4.442, 18.714], [-3.677, 5.206, 18.721], [1.707, 3.683, 18.721], [-0.83, 1.136, 19.378], [-5.45, 5.743, 19.354], [-3.15, 3.428, 19.382], [-0.06, 4.199, 19.388], [-2.364, 6.518, 19.401], [-0.604, 6.0, 20.684], [-1.372, 2.901, 20.674], [-6.765, 4.425, 20.674], [-3.675, 5.214, 20.685], [1.678, 3.684, 20.676]]}}, {"contact_face": "(111)", "contact_strains_percent": [-2.3, -6.0], "area_angstrom2": 74.0, "formula": "H84Nb46Si89", "electron_barrier_eV": 0.33, "hole_barrier_eV": 0.78, "interface_energy_J_per_m2": 1.11, "rough_electron_barriers_at_the_semiconductors_upper_and_lower_faces_from_the_field_in_its_middle_eV": [0.17, 0.5], "k_mesh": [6, 2, 1], "largest_force_eV_per_angstrom": 0.1, "relaxation_settled": true, "thickest_mixed_layer_angstrom": 0.9, "contact_atoms": 130, "contact_atoms_over_3.6_angstrom_from_the_semiconductors": 82, "structure_from_the_learned_potential": {"lattice_angstrom": [[3.846, 3.846, 0.0], [-11.539, 7.693, 0.0], [-2.919, -0.616, 37.933]], "species": ["H", "H", "H", "H", "H", "H", "H", "H", "H", "H", "H", "H", "H", "H", "H", "H", "H", "H", "Nb", "Nb", "Nb", "Nb", "Nb", "Nb", "Nb", "Nb", "Nb", "H", "H", "H", "H", "H", "H", "H", "Si", "Si", "Si", "Si", "Si", "Si", "Si", "Si", "Si", "Si", "Si", "Si", "Si", "Si", "Si", "Si", "Si", "Si", "Si", "Si", "Si", "Si", "Si", "Si", "Si", "Si", "Si", "Si", "Si", "Si", "Si", "Si", "Si", "Si", "Si", "Si", "Si", "Si", "Si", "Si", "Si", "Si", "Si", "Si", "Si", "Si", "Si", "Si", "Si", "Si", "Si", "Si", "Si", "Si", "Si", "Si", "Si", "Si", "Si", "Si", "Si", "Si", "Si", "Si", "Si", "Si", "Si", "Si", "Si", "Si", "Si", "Si", "Si", "Si", "Si", "Si", "Si", "Si", "Si", "Si", "Si", "Si", "Si", "Si", "Si", "Nb", "Si", "Si", "Si", "Si", "H", "H", "H", "H", "H", "Nb", "Nb", "Nb", "Nb", "Nb", "Nb", "Nb", "Nb", "Nb", "H", "H", "H", "H", "H", "H", "H", "H", "H", "H", "H", "H", "H", "H", "H", "H", "H", "H", "Nb", "Nb", "Nb", "Nb", "Nb", "Nb", "Nb", "Nb", "Nb", "H", "H", "H", "H", "H", "H", "H", "H", "H", "H", "H", "H", "H", "H", "H", "H", "H", "H", "Nb", "Nb", "Nb", "Nb", "Nb", "Nb", "Nb", "Nb", "Nb", "H", "H", "H", "H", "H", "H", "H", "H", "H", "H", "H", "H", "H", "H", "H", "H", "H", "H", "Nb", "Nb", "Nb", "Nb", "Nb", "Nb", "Nb", "Nb", "Nb"], "cartesian_positions_angstrom": [[-10.255, 8.253, -15.695], [-5.154, 6.926, -15.67], [-0.82, 2.693, -15.687], [2.146, 3.563, -15.637], [-7.284, 9.109, -15.619], [-2.977, 4.837, -15.568], [-2.161, 7.778, -15.568], [-8.143, 6.071, -15.517], [0.017, 5.712, -15.477], [-7.713, 10.842, -14.469], [-3.542, 6.546, -14.403], [0.926, 2.35, -14.44], [-4.353, 3.563, -14.357], [-5.593, 8.812, -14.397], [-6.468, 5.629, -14.374], [-8.536, 7.73, -14.374], [-1.281, 4.673, -14.346], [-2.146, 1.561, -14.348], [-0.814, 2.914, -13.736], [-10.284, 8.246, -13.709], [-5.322, 7.054, -13.679], [-7.362, 9.102, -13.634], [-3.078, 4.834, -13.584], [2.14, 3.662, -13.561], [-2.269, 7.753, -13.499], [-8.094, 6.061, -13.438], [0.021, 5.785, -13.392], [-0.451, 1.194, -13.039], [-4.887, 5.316, -12.993], [-6.06, 10.356, -12.905], [-9.124, 9.541, -12.864], [-2.417, 3.198, -12.697], [-1.851, 6.018, -12.692], [-10.299, 8.116, -11.817], [0.456, 3.811, -11.574], [-6.867, 7.601, -11.542], [-4.048, 7.718, -11.496], [-4.469, 3.881, -11.426], [3.588, 3.865, -11.393], [-7.584, 9.539, -10.248], [-0.009, 5.761, -10.261], [-7.697, 5.814, -10.222], [-3.871, 5.766, -10.167], [-0.04, 1.994, -10.13], [-9.572, 9.563, -8.894], [-1.923, 5.713, -8.873], [-5.737, 9.679, -8.826], [-1.968, 2.002, -8.836], [-5.786, 5.751, -8.826], [1.945, 3.846, -7.551], [-1.931, 7.657, -7.5], [-5.762, 7.708, -7.5], [-9.611, 7.716, -7.448], [-1.938, 3.862, -7.438], [3.835, 3.854, -6.125], [-3.848, 7.684, -6.128], [-7.678, 7.701, -6.116], [0.026, 3.84, -6.138], [-3.867, 3.848, -6.11], [0.0, 1.923, -4.76], [-7.693, 5.77, -4.76], [-7.693, 9.616, -4.76], [0.0, 5.77, -4.76], [-3.846, 5.77, -4.76], [-5.77, 9.616, -3.4], [-1.923, 5.77, -3.4], [-5.77, 5.77, -3.4], [1.923, 1.923, -3.4], [-1.923, 1.923, -3.4], [-9.616, 7.693, -2.04], [-1.923, 7.693, -2.04], [-5.77, 7.693, -2.04], [1.923, 3.846, -2.04], [-1.923, 3.846, -2.04], [-3.846, 7.693, -0.68], [0.0, 3.846, -0.68], [-3.846, 3.846, -0.68], [-7.693, 7.693, -0.68], [3.846, 3.846, -0.68], [-7.693, 5.77, 0.68], [0.0, 5.77, 0.68], [-3.846, 5.77, 0.68], [-7.693, 9.616, 0.68], [0.0, 1.923, 0.68], [-1.923, 5.77, 2.04], [1.923, 1.923, 2.04], [-1.923, 1.923, 2.04], [-5.77, 5.77, 2.04], [-5.77, 9.616, 2.04], [-1.923, 7.693, 3.4], [1.923, 3.846, 3.4], [-1.923, 3.846, 3.4], [-5.77, 7.693, 3.4], [-9.616, 7.693, 3.4], [0.0, 3.846, 4.76], [-7.693, 7.693, 4.76], [3.846, 3.846, 4.76], [-3.846, 3.846, 4.76], [-3.846, 7.693, 4.76], [0.035, 5.768, 6.098], [-7.707, 9.614, 6.134], [-0.017, 1.919, 6.145], [-3.883, 5.771, 6.107], [-7.67, 5.774, 6.123], [-1.916, 5.769, 7.358], [-5.76, 9.575, 7.453], [-1.931, 1.959, 7.533], [-9.64, 9.595, 7.521], [-5.775, 5.778, 7.53], [-1.919, 7.601, 8.769], [-1.899, 3.964, 8.806], [-9.592, 7.597, 8.848], [1.926, 3.862, 8.884], [-5.777, 7.73, 8.898], [-3.85, 3.916, 10.108], [-3.791, 7.602, 10.166], [-0.062, 3.954, 10.272], [-7.685, 7.754, 10.26], [-7.679, 11.373, 10.279], [-9.631, 9.544, 10.641], [0.76, 5.913, 11.281], [-4.604, 5.75, 11.347], [-7.347, 5.679, 11.408], [-0.564, 1.944, 11.444], [-9.571, 6.852, 12.341], [-1.509, 6.425, 12.313], [-8.873, 9.876, 12.385], [-6.315, 7.86, 12.653], [0.784, 4.257, 12.864], [-7.51, 11.222, 12.932], [-8.2, 8.125, 13.0], [-3.98, 3.861, 13.101], [-3.163, 7.008, 13.164], [-1.045, 4.694, 13.174], [-5.172, 9.209, 13.425], [1.093, 2.512, 13.452], [-5.931, 6.123, 13.496], [-1.908, 1.78, 13.557], [-7.073, 9.49, 13.914], [-9.981, 8.386, 13.941], [-2.798, 5.198, 13.906], [2.445, 3.801, 14.107], [-5.656, 4.299, 14.065], [-7.727, 6.593, 14.152], [0.074, 6.0, 14.111], [-4.729, 7.478, 14.203], [-0.616, 3.074, 14.189], [-8.312, 8.16, 15.154], [-7.472, 11.132, 15.16], [-3.121, 6.908, 15.22], [-4.041, 3.853, 15.185], [-1.056, 4.734, 15.212], [-5.253, 9.064, 15.391], [1.096, 2.613, 15.426], [-6.089, 6.113, 15.466], [-1.903, 1.747, 15.519], [2.396, 3.841, 16.098], [-10.05, 8.523, 15.978], [0.165, 6.001, 16.064], [-0.645, 3.045, 16.125], [-5.725, 4.323, 16.042], [-2.793, 5.137, 15.942], [-7.86, 6.505, 16.1], [-4.8, 7.349, 16.148], [-7.056, 9.41, 15.948], [-9.644, 6.803, 16.793], [-6.57, 7.742, 16.853], [-0.204, 1.29, 16.846], [-8.781, 9.762, 16.785], [-2.41, 3.428, 16.827], [0.656, 4.288, 16.866], [-4.468, 5.574, 16.848], [-1.573, 6.404, 16.8], [-3.564, 8.633, 16.892], [2.32, 3.845, 18.071], [-10.077, 8.533, 17.996], [0.192, 5.994, 18.065], [-0.66, 2.988, 18.099], [-5.773, 4.297, 18.056], [-2.801, 5.14, 17.998], [-7.914, 6.43, 18.08], [-4.913, 7.298, 18.117], [-7.08, 9.402, 17.985], [0.596, 4.266, 18.828], [-0.252, 1.246, 18.809], [-1.547, 6.401, 18.814], [-2.401, 3.419, 18.803], [-3.65, 8.555, 18.848], [-4.518, 5.554, 18.817], [-9.67, 6.806, 18.789], [-6.664, 7.7, 18.817], [-8.82, 9.789, 18.772], [-7.559, 11.042, 19.572], [-8.416, 8.06, 19.562], [-1.984, 1.682, 19.546], [1.001, 2.517, 19.548], [-4.131, 3.808, 19.588], [-1.14, 4.671, 19.584], [-6.244, 5.972, 19.585], [-3.266, 6.813, 19.61], [-5.397, 8.941, 19.586], [0.535, 4.27, 20.789], [-0.279, 1.224, 20.78], [-1.58, 6.426, 20.8], [-2.44, 3.41, 20.777], [-3.75, 8.511, 20.813], [-4.572, 5.557, 20.816], [-9.71, 6.777, 20.775], [-6.749, 7.636, 20.788], [-8.85, 9.789, 20.772], [-1.205, 4.682, 21.568], [-2.015, 1.671, 21.504], [-3.313, 6.803, 21.622], [-4.157, 3.832, 21.585], [-5.501, 8.888, 21.574], [-6.328, 5.918, 21.552], [-7.584, 11.032, 21.58], [-8.476, 8.056, 21.559], [0.951, 2.527, 21.519]]}, "structure_relaxed_in_r2scan": {"lattice_angstrom": [[3.846, 3.846, 0.0], [-11.539, 7.693, 0.0], [-2.747, -0.633, 37.814]], "species": ["H", "H", "H", "H", "H", "H", "H", "H", "H", "H", "H", "H", "H", "H", "H", "H", "H", "H", "Nb", "Nb", "Nb", "Nb", "Nb", "Nb", "Nb", "Nb", "Nb", "H", "H", "H", "H", "H", "H", "H", "Si", "Si", "Si", "Si", "Si", "Si", "Si", "Si", "Si", "Si", "Si", "Si", "Si", "Si", "Si", "Si", "Si", "Si", "Si", "Si", "Si", "Si", "Si", "Si", "Si", "Si", "Si", "Si", "Si", "Si", "Si", "Si", "Si", "Si", "Si", "Si", "Si", "Si", "Si", "Si", "Si", "Si", "Si", "Si", "Si", "Si", "Si", "Si", "Si", "Si", "Si", "Si", "Si", "Si", "Si", "Si", "Si", "Si", "Si", "Si", "Si", "Si", "Si", "Si", "Si", "Si", "Si", "Si", "Si", "Si", "Si", "Si", "Si", "Si", "Si", "Si", "Si", "Si", "Si", "Si", "Si", "Si", "Si", "Si", "Si", "Nb", "Si", "Si", "Si", "Si", "H", "H", "H", "H", "H", "Nb", "Nb", "Nb", "Nb", "Nb", "Nb", "Nb", "Nb", "Nb", "H", "H", "H", "H", "H", "H", "H", "H", "H", "H", "H", "H", "H", "H", "H", "H", "H", "H", "Nb", "Nb", "Nb", "Nb", "Nb", "Nb", "Nb", "Nb", "Nb", "H", "H", "H", "H", "H", "H", "H", "H", "H", "H", "H", "H", "H", "H", "H", "H", "H", "H", "Nb", "Nb", "Nb", "Nb", "Nb", "Nb", "Nb", "Nb", "Nb", "H", "H", "H", "H", "H", "H", "H", "H", "H", "H", "H", "H", "H", "H", "H", "H", "H", "H", "Nb", "Nb", "Nb", "Nb", "Nb", "Nb", "Nb", "Nb", "Nb"], "cartesian_positions_angstrom": [[-10.313, 8.312, -15.616], [-5.215, 7.014, -15.602], [-0.887, 2.77, -15.623], [2.086, 3.646, -15.569], [-7.349, 9.163, -15.583], [-3.076, 4.878, -15.563], [-2.228, 7.844, -15.517], [-8.188, 6.148, -15.473], [-0.057, 5.752, -15.435], [-7.749, 10.882, -14.416], [-3.514, 6.613, -14.362], [0.888, 2.393, -14.367], [-4.368, 3.586, -14.316], [-5.583, 8.842, -14.337], [-6.457, 5.711, -14.318], [-8.593, 7.815, -14.336], [-1.277, 4.646, -14.306], [-2.187, 1.58, -14.297], [-0.864, 2.89, -13.726], [-10.34, 8.284, -13.67], [-5.274, 7.098, -13.673], [-7.372, 9.126, -13.673], [-3.066, 4.851, -13.644], [2.11, 3.684, -13.572], [-2.262, 7.815, -13.498], [-8.109, 6.153, -13.474], [-0.024, 5.782, -13.346], [-0.513, 1.219, -12.935], [-4.853, 5.365, -12.931], [-6.064, 10.369, -12.886], [-9.124, 9.562, -12.868], [-2.46, 3.245, -12.716], [-1.905, 6.062, -12.705], [-10.281, 8.103, -11.777], [0.434, 3.79, -11.581], [-6.835, 7.622, -11.578], [-4.026, 7.699, -11.469], [-4.458, 3.888, -11.448], [3.584, 3.841, -11.378], [-7.57, 9.522, -10.232], [-0.011, 5.754, -10.274], [-7.69, 5.829, -10.237], [-3.867, 5.759, -10.138], [-0.054, 1.983, -10.124], [-9.575, 9.546, -8.89], [-1.911, 5.696, -8.86], [-5.725, 9.685, -8.814], [-1.978, 1.998, -8.825], [-5.792, 5.745, -8.814], [1.944, 3.837, -7.555], [-1.933, 7.649, -7.499], [-5.754, 7.708, -7.499], [-9.611, 7.714, -7.431], [-1.942, 3.852, -7.42], [3.829, 3.853, -6.123], [-3.846, 7.681, -6.123], [-7.669, 7.702, -6.115], [0.029, 3.835, -6.138], [-3.876, 3.848, -6.106], [0.0, 1.923, -4.76], [-7.693, 5.77, -4.76], [-7.693, 9.616, -4.76], [0.0, 5.77, -4.76], [-3.846, 5.77, -4.76], [-5.77, 9.616, -3.4], [-1.923, 5.77, -3.4], [-5.77, 5.77, -3.4], [1.923, 1.923, -3.4], [-1.923, 1.923, -3.4], [-9.616, 7.693, -2.04], [-1.923, 7.693, -2.04], [-5.77, 7.693, -2.04], [1.923, 3.846, -2.04], [-1.923, 3.846, -2.04], [-3.846, 7.693, -0.68], [0.0, 3.846, -0.68], [-3.846, 3.846, -0.68], [-7.693, 7.693, -0.68], [3.846, 3.846, -0.68], [-7.693, 5.77, 0.68], [0.0, 5.77, 0.68], [-3.846, 5.77, 0.68], [-7.693, 9.616, 0.68], [0.0, 1.923, 0.68], [-1.923, 5.77, 2.04], [1.923, 1.923, 2.04], [-1.923, 1.923, 2.04], [-5.77, 5.77, 2.04], [-5.77, 9.616, 2.04], [-1.923, 7.693, 3.4], [1.923, 3.846, 3.4], [-1.923, 3.846, 3.4], [-5.77, 7.693, 3.4], [-9.616, 7.693, 3.4], [0.0, 3.846, 4.76], [-7.693, 7.693, 4.76], [3.846, 3.846, 4.76], [-3.846, 3.846, 4.76], [-3.846, 7.693, 4.76], [0.011, 5.77, 6.095], [-7.712, 9.611, 6.134], [-0.016, 1.923, 6.15], [-3.902, 5.77, 6.112], [-7.668, 5.771, 6.124], [-1.936, 5.777, 7.368], [-5.763, 9.557, 7.44], [-1.95, 1.983, 7.507], [-9.63, 9.598, 7.518], [-5.788, 5.763, 7.551], [-1.934, 7.592, 8.808], [-1.953, 3.966, 8.816], [-9.608, 7.584, 8.809], [1.882, 3.893, 8.84], [-5.775, 7.721, 8.904], [-3.88, 3.93, 10.168], [-3.813, 7.589, 10.21], [-0.076, 3.974, 10.212], [-7.711, 7.746, 10.233], [-7.693, 11.374, 10.224], [-9.622, 9.541, 10.577], [0.735, 5.91, 11.318], [-4.675, 5.744, 11.418], [-7.342, 5.694, 11.444], [-0.519, 1.961, 11.443], [-9.655, 6.761, 12.178], [-1.519, 6.454, 12.415], [-8.918, 9.84, 12.334], [-6.352, 7.83, 12.579], [0.748, 4.206, 12.823], [-7.545, 11.159, 12.895], [-8.234, 8.066, 12.869], [-3.982, 3.873, 13.154], [-3.225, 7.032, 13.202], [-1.058, 4.708, 13.282], [-5.287, 9.233, 13.435], [1.093, 2.468, 13.49], [-6.007, 6.102, 13.571], [-1.892, 1.717, 13.546], [-7.166, 9.446, 13.859], [-9.999, 8.346, 13.862], [-2.818, 5.232, 13.902], [2.424, 3.765, 14.06], [-5.697, 4.295, 14.036], [-7.792, 6.567, 14.13], [0.143, 6.009, 14.105], [-4.818, 7.492, 14.155], [-0.637, 3.028, 14.177], [-8.311, 8.159, 15.157], [-7.483, 11.116, 15.158], [-3.148, 6.921, 15.196], [-4.031, 3.857, 15.163], [-1.047, 4.735, 15.228], [-5.279, 9.074, 15.357], [1.089, 2.589, 15.403], [-6.118, 6.085, 15.465], [-1.893, 1.729, 15.455], [2.383, 3.821, 16.084], [-10.054, 8.517, 15.959], [0.194, 6.003, 16.044], [-0.648, 3.027, 16.112], [-5.73, 4.303, 16.017], [-2.788, 5.154, 15.926], [-7.883, 6.493, 16.078], [-4.836, 7.344, 16.121], [-7.069, 9.417, 15.99], [-9.645, 6.807, 16.785], [-6.59, 7.726, 16.836], [-0.213, 1.273, 16.804], [-8.798, 9.76, 16.778], [-2.405, 3.447, 16.789], [0.645, 4.281, 16.823], [-4.478, 5.568, 16.798], [-1.546, 6.397, 16.751], [-3.579, 8.614, 16.828], [2.358, 3.861, 18.028], [-10.041, 8.572, 17.963], [0.234, 6.007, 18.008], [-0.626, 3.015, 18.049], [-5.747, 4.316, 17.993], [-2.766, 5.152, 17.943], [-7.884, 6.443, 18.045], [-4.894, 7.294, 18.062], [-7.028, 9.417, 17.977], [0.638, 4.283, 18.78], [-0.218, 1.278, 18.773], [-1.5, 6.419, 18.738], [-2.355, 3.437, 18.764], [-3.624, 8.558, 18.79], [-4.482, 5.559, 18.778], [-9.628, 6.84, 18.778], [-6.622, 7.71, 18.806], [-8.766, 9.815, 18.767], [-7.509, 11.087, 19.537], [-8.369, 8.095, 19.549], [-1.946, 1.708, 19.532], [1.054, 2.546, 19.518], [-4.092, 3.82, 19.537], [-1.093, 4.705, 19.538], [-6.213, 5.97, 19.539], [-3.22, 6.83, 19.55], [-5.357, 8.97, 19.556], [0.65, 4.323, 20.747], [-0.185, 1.282, 20.738], [-1.495, 6.457, 20.731], [-2.345, 3.456, 20.751], [-3.649, 8.547, 20.751], [-4.496, 5.581, 20.754], [-9.599, 6.837, 20.745], [-6.639, 7.7, 20.763], [-8.753, 9.84, 20.736], [-1.09, 4.73, 21.508], [-1.907, 1.731, 21.493], [-3.233, 6.828, 21.545], [-4.07, 3.862, 21.519], [-5.379, 8.948, 21.516], [-6.231, 5.97, 21.487], [-7.477, 11.089, 21.503], [-8.359, 8.119, 21.519], [1.057, 2.583, 21.474]]}}], "notes_on_the_results": {"notes": ["the search could add or remove atoms at the chemical potentials given, as if from a reservoir, and the interface energy includes what that gained; had the two crystals been their only source, with pure elements left over, the same cells would give 1.23 J/m², or less if those elements reacted in turn"]}, "run_times": ["structure search with the learned potential PET-MAD, 5 runs (128 to 235 atoms): 818 to 1,557 s each on 16 vCPUs (AMD EPYC, Intel Xeon).", "r²SCAN relaxation in our DFT code, 2 runs (128 to 219 atoms): 191 to 633 s each on 16 vCPUs (Intel Xeon).", "r²SCAN single point in our DFT code (128 atoms): 232 s on 16 vCPUs (AMD EPYC).", "r²SCAN single point in our DFT code (219 atoms): 129 s on 16 vCPUs (AMD EPYC)."]}